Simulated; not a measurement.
{"formula": "PrLuO3", "space_group": "Pnma", "property": "large polarons", "method": {"name": "r²SCAN, by Fröhlich's model and Feynman's solution of it, from the band masses, the Born charges and the vibrations at Γ", "program": "our DFT code", "known_error": "In our tests on six simple semiconductors and halides, the electrons' coupling lay within 20% of the value that follows from measurements in five (listed by Devreese, arXiv:cond-mat/0004497) and was half of it in CuCl (whose measured phonon we took from memory), and holes, edges of d or f bands and compounds of Pb, Bi or Po weren't tested; none of those tests used our PAW files with 4f in the core."}, "notes": ["With 4f held in the core, the band edges are those of the other electrons, and the real crystal may have a 4f level between them.", "r²SCAN puts lutetium's filled 4f level too high, which may make the holes too heavy. In our tests on 66 wide-gap oxides of Lu, their conductivity mass in r²SCAN was typically 1.5 times that on HSE06's bands, and in 20 it was over twice that.", "Masses are in electron masses, at the polar phonons' energy from each band edge, and α is the Fröhlich coupling. The model leaves out short-range forces, which can trap a carrier whatever its α.", "Here k is in the reciprocal vectors of the cell that is given.", "The remaining notes are on the crystal's structure and ground state.", "Pr is calculated as trivalent, with its 4f electrons held in the core, so their moment and levels are left out. Its PAW file is pslibrary's, regenerated with an added f projector that was set by agreement with VASP.", "Pr's filled 4f level can really lie above the anions' bands, and narrow the gap greatly.", "The gap in r²SCAN is usually too narrow, unless a real 4f level lies inside it."], "values": {"electron_frohlich_coupling": null, "electron_polaron_binding_meV": null, "electron_polaron_mass_m_e": null, "hole_frohlich_coupling": 4.11, "hole_polaron_binding_meV": 258, "hole_polaron_mass_m_e": null, "mean_longitudinal_polar_phonon_meV": 59}, "structure": {"cell": {"a": 6.007, "b": 8.342, "c": 5.759}, "sites": [["Pr", "4c", 0.0555, 0.25, 0.482], ["Lu", "4a", 0, 0, 0], ["O", "4c", 0.4463, 0.25, 0.6249], ["O", "8d", 0.1967, 0.5664, 0.6943]], "relaxed_in": "r²SCAN", "starting_structure": "a calculated one from the Materials Project"}, "ground_state": {"method": "r²SCAN", "program": "our DFT code", "energy_above_hull_meV_per_atom": 0, "magnetic_order_without_4f_moments": "none"}, "notes_on_the_results": {"notes": ["ε∞ is 4.32 and ε₀ is 25.5, and 1/ε∞ − 1/ε₀, as a mean over directions, is 0.192. The longitudinal polar modes that screen most lie between 33 and 75 meV.", "Electrons, at the zone-boundary point k = (0, 0.5, 0.5): the conductivity mass is 1.9, and α uses ⟨√m⟩² = 1.8, over 2 bands. Summed over the polar modes, α is 3.98, and with a mean phonon of 59 meV the length √(ħ/2mω) is 6.0 Å. The polaron is bound by 249 meV, and its mass is 5.2. The bands' mixing, which is left out, would make the polaron heavier. By direction and band, the masses run from about 1.1 to 4.2 or more, so one mass stands for them only roughly. The conductivity mass and the polaron's mass are unsure, since they depend on how the band is interpolated and averaged between the calculated directions. The band is no ellipsoid, and by a rough estimate its warping could change the polaron's mass by a tenth to a fifth. None of these numbers for the electrons counts as a value, since in r²SCAN another valley at Γ, or a flat stretch of the band, lies within 0.05 eV of their edge, and the model leaves that out.", "Holes, at Γ: the conductivity mass is 2.0, and α uses ⟨√m⟩² = 1.9, over 2 bands. Summed over the polar modes, α is 4.11, and with a mean phonon of 59 meV the length √(ħ/2mω) is 5.8 Å. The polaron is bound by 258 meV, and its mass is 5.8. The bands' mixing, which is left out, would make the polaron heavier. By direction and band, the masses run from about 0.57 to 11 or more, so one mass stands for them only roughly. So heavy a carrier, with so short a length, may really be a small polaron, which this model doesn't describe. The band is no ellipsoid, and by a rough estimate its warping could change the polaron's mass by over a fifth. So the polaron's mass counts as no value. Another valley at the zone-boundary point k = (0.5, 0, 0.5), 0.13 eV further from the gap, is left out.", "Each band within 0.12 eV of an edge is calculated out to 0.4 Å⁻¹ from it, and interpolated smoothly between the calculated directions. The conductivity mass is from the carriers' mean squared speed in those bands, by Boltzmann's weights. Their kT is set to two fifths of the phonons' energy, so that a parabolic band's current would be carried at that energy.", "For the coupling and the range of masses, a band is taken as a parabola in each direction, which understates α and the polaron's mass where it flattens further out. Where it doesn't reach the phonons' energy, the parabola is fitted where it comes nearest to that, and is rough. In the coupling, a split-off band counts by its Boltzmann factor at 300 K, or is left out if it's over 0.04 eV away and flat in some direction. A polaron's mass is the conductivity mass times the factor that Feynman's whole solution gives for the ellipsoid that best fits its band."]}, "run_times": {"this_property": ["Our DFT code, r²SCAN DFPT Γ-point phonons, permittivity and Born charges with their ground state (20 atoms, 36 k-points, 144-point k-mesh for the field's response in a reduced basis): 8.5 min on 16 vCPUs (AMD EPYC).", "Our DFT code, r²SCAN single point with band energies, 2 runs (20 atoms, 36 k-points, bands at 56 k-points): 10 to 12 s each on 16 vCPUs (AMD EPYC).", "Our DFT code, r²SCAN single point with band energies, 5 runs (20 atoms, 36 k-points): from 12 s (bands at 4 k-points) to 17 s (bands at 19 k-points) on 4 vCPUs (AMD EPYC), summing to 75 s.", "Our DFT code, r²SCAN single point with band energies (20 atoms, 36 k-points, bands at 169 k-points): 32 s on 16 vCPUs (Intel Xeon).", "Together these used 2.6 vCPU-hours."]}}